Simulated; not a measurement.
{"formula": "BaMnFeF7", "space_group": "P2_1/c", "property": "relaxed structure and formation energy", "method": {"name": "r²SCAN+U (U = 1.7 eV on Mn and 2.5 eV on Fe)", "program": "dft", "known_error": "On oxides and halides with a U in our tests, it missed measured formation enthalpies by 0.03 eV per atom and volumes by 1% on average. Its competing phases and elements may have used any of our builds. Put on one zero, their energies agreed within 0.13 meV per atom in nine of ten, but about one magnetic run in fifty ended in another state."}, "notes": ["A learned potential took the relaxation's first steps, and DFT finished it. No distortion of lower symmetry was looked for, except any that an order of spins or orbitals brings, so the crystal may be unstable against one.", "The hull is built from a list of measured and predicted phases of these elements, in the same method. Most of those were relaxed by a learned potential and then loosely by DFT, which in a few left the potential's cell as it was.", "The energies of the metals with a U, and of O₂, F₂ and Cl₂, each have a shift that is fitted to measured formation enthalpies.", "In our tests on fluorides of Cr and Co, the method favoured the metal's higher valence by about 0.2 eV per metal atom, which bears on the energy above the hull.", "A label such as F1 counts that element's sites, in the structure's order.", "The formation energy is relative to bcc Ba, Mn's fitted energy, Fe's fitted energy and F₂'s fitted energy.", "In our tests on five chlorides and bromides, the gap in r²SCAN with a U was up to 1.5 eV too narrow. We have tested no fluoride, whose gap may be several eV too narrow.", "r²SCAN+U can choose the wrong magnetic order, or give one to a crystal that really has none."], "values": {"formation_energy_eV_per_atom": -3.245, "energy_above_hull_meV_per_atom": 0, "band_gap_eV": 1.8, "gap_is_direct": false, "least_direct_gap_eV": 1.81, "density_g_per_cm3": 4.58, "volume_Å3_per_atom": 13.83, "magnetic_order": "ferrimagnetic", "kind_of_order_is_decided_in_this_method": true, "net_moment_μB_per_formula_unit": 0.0, "dimensions_of_bonding": 3, "is_polar": false, "nearest_neighbours_Å": {"Fe–F": 1.91, "Mn–F": 2.07, "Ba–F": 2.61}, "neighbours": {"Ba": "12 F at 2.61 to 3.11 Å [distorted BaF₁₂ anticuboctahedron]", "Mn": "6 F at 2.07 to 2.14 Å [MnF₆ octahedron, angles 80 to 101°]", "Fe": "6 F at 1.91 to 1.97 Å [FeF₆ octahedron, angles 82 to 101°]", "F1 and F2": "1 Fe at 1.95 to 1.97 Å, 1 Mn at 2.13 to 2.14 Å (Fe–F–Mn 127 to 131°) and 2 Ba at 2.92 to 3.09 Å", "F3": "2 Mn at 2.08 and 2.12 Å (100° apart) and 1 Ba at 2.61 Å", "F4": "1 Fe at 1.95 Å and 3 Ba (1 at 2.89, 1 at 2.92 and 1 at 2.96 Å)", "F5 and F7": "1 Fe at 1.92 to 1.95 Å, 1 Mn at 2.07 to 2.10 Å (Fe–F–Mn 129 to 133°) and 1 Ba at 2.78 to 3.11 Å", "F6": "1 Fe at 1.91 Å and 2 Ba at 2.67 and 2.69 Å"}, "shortest_distances_of_other_pairs_Å": {"Mn–Mn": 3.22, "Mn–Fe": 3.62, "Ba–Fe": 3.65, "Ba–Mn": 3.94}, "lowest_mixture_of_other_formulas": [{"formula": "BaFeF5", "space_group": "P2_1/c", "share_of_atoms": 0.7, "formation_energy_eV_per_atom": -3.359, "structure_is_from": "the Materials Project"}, {"formula": "MnF2", "space_group": "P4_2/mnm", "share_of_atoms": 0.3, "formation_energy_eV_per_atom": -2.953, "structure_is_from": "the Materials Project"}], "energy_above_that_mixture_meV_per_atom": -8}, "measured": ["Measured at 2 K: a = 5.508 Å, b = 10.958 Å, c = 9.143 Å and β = 94.57° (Lacorre et al., Journal of Solid State Chemistry, 1992; COD 1000498). The relaxed volume is 0.6% larger. In the measured cell, the relaxed fractional coordinates put every atom within 0.05 Å of its measured place.", "Measured: volume 13.75 Å³/atom (diffraction).", "Measured: volume 13.90 Å³/atom (diffraction)."], "structure": {"cell": {"a": 5.513, "b": 10.99, "c": 9.16, "beta": 94.55}, "sites": [["Ba", "4e", 0.2277, 0.1678, 0.0411], ["Mn", "4e", 0.188, 0.5642, 0.1197], ["Fe", "4e", 0.3058, 0.6214, 0.7349], ["F", "4e", 0.013, 0.5185, 0.7176], ["F", "4e", 0.0988, 0.735, 0.2129], ["F", "4e", 0.1423, 0.1, 0.5076], ["F", "4e", 0.2871, 0.5961, 0.5235], ["F", "4e", 0.3433, 0.6471, 0.9429], ["F", "4e", 0.4056, 0.2151, 0.7841], ["F", "4e", 0.4922, 0.0296, 0.2531]], "relaxed_in": "r²SCAN+U (U = 1.7 eV on Mn and 2.5 eV on Fe)", "before_relaxation": {"source": "a measured one from the Crystallography Open Database", "space_group": "P2_1/c", "cell": {"a": 5.508, "b": 10.958, "c": 9.143, "beta": 94.57}, "sites": [["Ba", "4e", 0.228, 0.1685, 0.0425], ["Mn", "4e", 0.1897, 0.5631, 0.1197], ["Fe", "4e", 0.3074, 0.6205, 0.7335], ["F", "4e", 0.0163, 0.5165, 0.7193], ["F", "4e", 0.0972, 0.7378, 0.2144], ["F", "4e", 0.1445, 0.1004, 0.5107], ["F", "4e", 0.2841, 0.5947, 0.5246], ["F", "4e", 0.3466, 0.6469, 0.9398], ["F", "4e", 0.404, 0.2177, 0.7853], ["F", "4e", 0.4993, 0.0299, 0.2515]]}}, "notes_on_the_results": {"notes": ["Through its 12 F, Ba shares faces with 1 Ba and 2 Fe, edges with 3 Ba, 2 Mn and 2 Fe, and corners with 2 Ba, 4 Mn and 1 Fe. Through its 6 F, Mn shares edges with 2 Ba and 1 Mn, and corners with 4 Ba and 4 Fe. Through its 6 F, Fe shares faces with 2 Ba, edges with 2 Ba, and corners with 1 Ba and 4 Mn.", "Another structure of this formula, a measured one (COD 3500049) in space group C2/c, lies 5 meV per atom above the crystal, which counts as a tie, and its volume is about 2% smaller.", "The relaxed crystal is itself among the listed phases, one from the Materials Project, and the Materials Project or the COD lists a sample in its space group.", "Occupations of the d shells' natural orbitals, out of 1 for each spin, with U = 2.5 eV on Fe and 1.7 eV on Mn: Mn, majority 1.00 × 3, 0.99, 0.98 and minority 0.07 × 2, 0.03, 0.02 × 2; Fe, majority 1.00 × 2, 0.99 × 3 and minority 0.21, 0.20, 0.09 × 2, 0.08.", "The band gap is indirect, from the zone-boundary point k = (0.5, 0, 0) to the zone-boundary point k = (0, 0.5, 0). Both edges of the gap belong to the spin of the positive moments. The least direct gap within one spin lies at Γ. Here k is in the reciprocal axes of the conventional cell."]}, "run_times": {"relaxation_and_ground_state": ["The learned potential PET-OMat, first guess at the structure, which DFT may not use (40 atoms): 8 s on 4 vCPUs (AMD EPYC).", "r²SCAN+U single point, 57 runs (spin-polarised): from 13 s (40 atoms, 20 k-points, light settings) to 36 s (40 atoms, 72 k-points) on 16 vCPUs (AMD EPYC), summing to 21 min.", "r²SCAN+U relaxation, 2 runs (40 atoms, 20 k-points, spin-polarised, 6 steps): 35 to 40 s each on 16 vCPUs (AMD EPYC).", "r²SCAN+U single point with band energies, 2 runs (40 atoms, 72 k-points, spin-polarised): 68 s (bands at 47 k-points) and 1.8 min (bands at 76 k-points) on 16 vCPUs (AMD EPYC).", "Together these used 6.8 vCPU-hours."]}}